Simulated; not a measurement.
{"formula": "Sr2Rh5Si4", "space_group": "Fmmm", "property": "electric field gradients and quadrupole couplings", "method": {"name": "r²SCAN", "program": "dft", "known_error": "In our tests on 74 crystals, 83 quadrupole couplings of various elements lay typically 10% from the measured ones, and within 25% four times in five, though small ones can be far off."}, "notes": ["The gradients are for atoms at rest. Vzz is the tensor's principal value of largest size. A coupling is the size of eQVzz/h, for the isotope's tabulated quadrupole moment Q (Stone, IAEA, INDC(NDS)-0833, 2021). A site's number counts its element's sites in the structure's order."], "caution": "Some of these results are doubtful; see the notes after them.", "values": {"sites": {"Sr": {"Vzz_1e21_V_per_m2": 5.75, "asymmetry": 0.67, "Vzz_axis": "along c (towards a neighbouring Sr)", "isotope": "87Sr", "quadrupole_coupling_size_MHz": 42.4, "highest_NQR_line_MHz": 6.81}, "Rh1": {"Vzz_1e21_V_per_m2": -1.44, "asymmetry": 0.67}, "Rh2": {"Vzz_1e21_V_per_m2": 4.17, "asymmetry": 0.6}, "Rh3": {"Vzz_1e21_V_per_m2": -4.21, "asymmetry": 0.19}, "Si": {"Vzz_1e21_V_per_m2": -3.78, "asymmetry": 0.8}}}, "structure": {"cell": {"a": 5.737, "b": 10.121, "c": 13.512}, "sites": [["Sr", "8i", 0, 0, 0.3682], ["Rh", "4a", 0, 0, 0], ["Rh", "8e", 0.25, 0.25, 0], ["Rh", "8f", 0.25, 0.25, 0.25], ["Si", "16m", 0, 0.1609, 0.1285]], "relaxed_in": "r²SCAN", "starting_structure": "a calculated one from the Open Quantum Materials Database"}, "ground_state": {"method": "r²SCAN", "program": "dft", "energy_above_hull_meV_per_atom": 49, "magnetic_order": "none"}, "notes_on_the_results": {"notes": ["At Rh1, Rh2, Rh3 and Si, a coarser mesh of k-points may change the gradient by up to a quarter, or by 0.04 × 10²¹ V/m² where it is small."]}, "run_times": {"this_property": ["r²SCAN single point with electric field gradients (11 atoms, 1,152 k-points): 16 s on 16 vCPUs (AMD EPYC).", "r²SCAN single point with electric field gradients (11 atoms, 480 k-points): 28 s on 4 vCPUs (AMD EPYC).", "Together these used 6.1 vCPU-minutes."]}}